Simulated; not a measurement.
{"formula": "PbSe", "space_group": "Cmcm", "property": "Bader charges", "method": {"name": "r²SCAN+rVV10, with Bader's analysis of the density", "program": "our DFT code", "known_error": "In our tests on over 100 crystals, our DFT code's and VASP's mean charges of an element differed by 0.01 e in the median, and by about 0.3 e at most, in perchlorates, where our DFT code's match a calculation with all the electrons."}, "notes": ["A Bader charge is not an oxidation state: in a salt it's usually smaller, and in an alloy it also counts how the atoms share the space.", "Our own script averages the atoms' charges, and gives any maximum of the density on a bond between two like atoms of a non-metal or metalloid to those atoms.", "The values leave out spin–orbit coupling.", "The remaining notes are on the crystal's structure and ground state.", "A real form can lie above another if it is made at high pressure or temperature. DFT can also misrank two forms, as r²SCAN puts rutile above anatase, and hcp Co above bcc.", "Without spin–orbit coupling, the gap in r²SCAN+rVV10 of a compound of Pb, Bi or Po can be far wider than the real one, as it is in PbTe and Bi₂Te₃.", "With spin–orbit coupling a gap in r²SCAN+rVV10 is usually too narrow, so it needn't be nearer the real one than the gap without."], "structure": {"cell": {"a": 4.276, "b": 11.997, "c": 4.432}, "sites": [["Pb", "4c", 0, 0.1284, 0.25], ["Se", "4c", 0, 0.3624, 0.25]], "relaxed_in": "r²SCAN+rVV10", "starting_structure": "a calculated one from the Materials Project"}, "values": {"mean_charges_e": {"Pb": 0.91, "Se": -0.91}, "mean_basin_volumes_Å3": {"Pb": 25.6, "Se": 31.2}}, "ground_state": {"method": "r²SCAN+rVV10", "program": "our DFT code", "energy_above_hull_meV_per_atom": 35, "magnetic_order": "none"}, "notes_on_the_results": {"notes": ["The remaining notes are on the crystal's structure and ground state.", "The crystal lies 35 meV per atom above another structure of this formula, a measured one (COD 9011360) in space group Fm-3m."]}, "run_times": {"this_property": ["Our DFT code, r²SCAN+rVV10 single point with Bader charges (4 atoms, 324 k-points): 7 s on 4 vCPUs (AMD EPYC)."]}}